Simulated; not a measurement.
{"formula": "Ag3SF", "space_group": "R3", "property": "Seebeck coefficient against doping and temperature", "of": {"carriers": "electrons"}, "method": {"name": "Boltzmann equation at a constant relaxation time, on HSE06's bands with spin–orbit coupling, as our own script fitted them to its levels and r²SCAN's", "program": "The DFT code and BoltzTraP2 26.3.1", "known_error": "In our tests on 16 doped crystals with gaps under 1 eV in r²SCAN, it missed 66 measured coefficients by 20 μV/K in the median, and nine in ten by under 70."}, "notes": ["BoltzTraP2 interpolated the bands from 340 k-points that symmetry leaves distinct, and misses further points near the edges by about 1 meV.", "Each mass is that of one parabolic band with as many electrons and the same conductivity or Seebeck coefficient.", "The values without an axis are for grains of all orientations side by side.", "While one sign of carrier conducts, the coefficient depends on how the relaxation time changes with energy, and not on its length. The second set of values has scattering in proportion to the density of states, which in doped crystals missed measurements by more, nearly always falling short, and sometimes had the wrong sign.", "The highest power factor is sought among the dopings of 10¹⁷ to 10²¹ per cm³ that give the coefficient the carriers' own sign, and leave the Fermi level within 0.5 eV of the gap.", "Doping only moves the Fermi level in the static crystal's bands, which is crude at 10²¹ per cm³. Phonon drag and polarons are left out, and whether the crystal can be so doped or so heated isn't calculated.", "The remaining notes are on the crystal's structure and ground state.", "r²SCAN puts Cu's and Ag's filled d levels too high, so such a compound's gap is typically 0.6 to 1.1 eV too narrow, and can close."], "caution": "Some of these results are doubtful; see the notes after them.", "values": {"net_doping_per_cm3": [1e+18, 1e+19, 1e+20, 1e+21], "seebeck_coefficient_microvolt_per_K": {"300 K": [-348, -164, -47, null], "600 K": [-440, -247, -91, null], "900 K": [-495, -300, -129, null]}, "seebeck_coefficient_with_scattering_by_density_of_states_microvolt_per_K": {"300 K": [-296, -122, -25, null], "600 K": [-386, -196, -53, null], "900 K": [-439, -245, -81, null]}, "seebeck_coefficient_by_axis_microvolt_per_K": {"a": {"300 K": [-348, -164, -48, null], "600 K": [-440, -248, -92, null], "900 K": [-496, -301, -129, null]}, "c": {"300 K": [-347, -164, -47, null], "600 K": [-439, -246, -90, null], "900 K": [-494, -299, -128, null]}}, "conductivity_over_relaxation_time_1e18_per_ohm_m_s": {"300 K": [0.084, 0.83, 7.3, null], "600 K": [0.08, 0.79, 7.2, null], "900 K": [0.076, 0.75, 6.9, null]}, "conductivity_over_relaxation_time_by_axis_1e18_per_ohm_m_s": {"a": {"300 K": [0.085, 0.83, 7.4, null], "600 K": [0.08, 0.79, 7.2, null], "900 K": [0.076, 0.76, 7.0, null]}, "c": {"300 K": [0.084, 0.82, 7.2, null], "600 K": [0.079, 0.78, 7.0, null], "900 K": [0.075, 0.74, 6.8, null]}}, "undoped_seebeck_coefficient_microvolt_per_K": {"900 K": -469}, "undoped_seebeck_coefficient_with_scattering_by_density_of_states_microvolt_per_K": {"900 K": -790}, "undoped_seebeck_coefficient_by_axis_microvolt_per_K": {"a": {"900 K": -530}, "c": {"900 K": -357}}, "undoped_conductivity_over_relaxation_time_1e18_per_ohm_m_s": {"900 K": 0.0013}, "undoped_conductivity_over_relaxation_time_by_axis_1e18_per_ohm_m_s": {"a": {"900 K": 0.0013}, "c": {"900 K": 0.0014}}, "undoped_carriers_of_each_sign_per_cm3": {"900 K": 1.4e+16}, "fermi_level_above_the_conduction_band_bottom_eV": {"300 K": [-0.04, 0.04, 0.22, null], "600 K": [-0.13, 0.0, 0.21, null], "900 K": [-0.25, -0.06, 0.19, null]}, "conductivity_mass_in_electron_masses": {"300 K": [0.33, 0.34, 0.38, null], "600 K": [0.35, 0.36, 0.39, null], "900 K": [0.37, 0.38, 0.41, null]}, "seebeck_mass_in_electron_masses": {"300 K": [0.32, 0.32, 0.34, null], "600 K": [0.33, 0.33, 0.35, null], "900 K": [0.34, 0.34, 0.35, null]}, "highest_power_factor_over_relaxation_time_1e10_W_per_m_K2_s": {"300 K": 2.3, "600 K": 6.4, "900 K": 11}, "doping_at_that_power_factor_per_cm3": {"300 K": 2e+19, "600 K": 5e+19, "900 K": 9e+19}, "seebeck_coefficient_at_that_power_factor_microvolt_per_K": {"300 K": -133, "600 K": -132, "900 K": -133}, "gap_of_these_bands_eV": 1.43}, "structure": {"cell": {"a": 6.124, "c": 8.911}, "sites": [["Ag", "9b", 0.0073, 0.2827, 0], ["S", "3a", 0, 0, 0.2002], ["F", "3a", 0, 0, 0.6123]], "relaxed_in": "r²SCAN", "starting_structure": "a calculated one, made by putting other elements into a structure from the Materials Project or the Crystallography Open Database and relaxing it with the learned potential PET-OMat"}, "ground_state": {"method": "r²SCAN", "program": "dft", "energy_above_hull_meV_per_atom": 27, "magnetic_order": "none"}, "notes_on_the_results": {"notes": ["The bands are r²SCAN's, corrected by a fit to HSE06's own levels at 59 k-points. Near the edges the fit misses a point that is left out of it by about 4 meV, on average.", "The bands have a gap of 1.43 eV, against a gap of 0.67 eV in r²SCAN with spin–orbit coupling.", "Within 0.3 eV of their bottom, the conduction bands have minima at Γ (one valley).", "The undoped values hang on the gap, and the coefficient above all on the assumption that electrons and holes have the same relaxation time. At 900 K they hold only for a perfect crystal, since a real one's defects can outnumber so few carriers. At 900 K the coefficient can be tens of μV/K off, since the sums count no state over 18 kT from the Fermi level. At 300 and 600 K the gap is too wide for the sums to give them.", "A null Seebeck coefficient at one doping is where the Fermi level would lie over 0.5 eV beyond the gap, which wasn't calculated.", "The remaining notes are on the crystal's structure and ground state.", "The crystal's relaxation moved far from the starting structure.", "Another structure of this formula, one from Alexandria in space group P2_1/c, lies 20 meV per atom below the crystal."]}, "run_times": {"this_property": ["r²SCAN+SOC single point with band energies, 4 runs (5 atoms, 200 k-points): from 9 s (bands at 78 k-points) to 19 s (bands at 72 k-points) on 16 vCPUs (AMD EPYC), summing to 55 s.", "r²SCAN+SOC single point with band energies, 2 runs (5 atoms, 200 k-points): 14 s (bands at 12 k-points) and 15 s (bands at 9 k-points) on 4 vCPUs (AMD EPYC).", "Gaussian-process model of a hybrid's correction to the bands, 3 runs: 1 to 2 s each on 4 vCPUs (AMD EPYC), summing to 5 s.", "HSE06+SOC single point with band energies, 2 runs (5 atoms, 54 k-points, light settings): 90 s (bands at 27 k-points) and 91 s (bands at 20 k-points) on 16 vCPUs.", "BoltzTraP2, band interpolation and Boltzmann transport (5 atoms, 8 bands, 340 irreducible k-points): 9 s on 4 vCPUs (AMD EPYC).", "BoltzTraP2, band interpolation and search for valleys (5 atoms, 8 bands, 340 irreducible k-points): 5 s on 4 vCPUs (AMD EPYC).", "Together these used 66 vCPU-minutes."]}}